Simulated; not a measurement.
{"formula": "BaCuAlP2", "space_group": "Cmme", "property": "refractive index and optical absorption", "method": {"name": "r²SCAN by independent particles, moved to HSE06's gap, without excitons, local fields, phonons or spin–orbit coupling", "program": "dft", "known_error": "In our tests on 54 crystals with direct gaps over 1.2 eV, it missed the refractive index measured below the gap by 3% on average, while Abbe numbers were about a quarter too high, and absorption near the edge was often only half the measured."}, "notes": ["The onsets share the error of HSE06's gap. In our tests on 80 compounds of Cu or Ag, HSE06 missed the measured gap by 0.35 eV on average, and was usually too narrow.", "Coordinates of k are in the reciprocal axes of the conventional cell."], "caution": "The crystal's structure or ground state is in some doubt; see the notes after the results.", "structure": {"cell": {"a": 5.876, "b": 12.978, "c": 5.875}, "sites": [["Ba", "4g", 0, 0.25, 0.2488], ["Cu", "4c", 0, 0, 0], ["Al", "4b", 0.25, 0, 0.5], ["P", "8m", 0, 0.1091, 0.7159]], "relaxed_in": "r²SCAN", "starting_structure": "a calculated one from the Alexandria database"}, "values": {"refractive_index_at_long_wavelengths": 3.06, "electronic_permittivity": 9.36, "refractive_index_at_589_nm": 3.43, "refractive_index_at_589_nm_by_polarisation": {"along a": 3.2, "along b": 3.68, "along c": 3.43}, "birefringence_at_long_wavelengths": 0.113, "birefringence_at_589_nm": 0.477, "abbe_number": null, "onset_of_direct_absorption_at_1_per_μm_eV": 1.42, "onset_above_band_gap_eV": 0.56, "onset_of_direct_absorption_at_10_per_μm_eV": 2.21, "direct_absorption_at_589_nm_per_μm": 9.6, "efficiency_of_an_ideal_solar_cell_0.5_μm_thick_by_direct_absorption_percent": 17.1}, "ground_state": {"method": "r²SCAN", "program": "dft", "energy_above_hull_meV_per_atom": 99, "magnetic_order": "none"}, "notes_on_the_results": {"notes": ["Every transition is moved up by 0.61 eV, which makes the least direct gap 1.30 eV, as in HSE06. The band gap in HSE06 is 0.86 eV, and without phonons nothing is absorbed between the two.", "The transition across r²SCAN's least direct gap, at the zone-boundary point k = (0, 1, 0), is weak: its Kane energy 2|p|²/m is 0.74 eV, as a mean over polarisations (0.00 along a, 0.00 along b and 2.2 along c). The first transition at that point whose mean Kane energy is 1 eV or more lies 0.17 eV higher.", "Some polarisation reaches 1 per μm at 1.32 eV, and at 1.97 eV all of them do, a spread of 0.65 eV. By axis, it is first reached at 1.45 eV along a, 1.97 eV along b and 1.32 eV along c.", "Up to 8 eV, the mean ε₂, smoothed by 0.1 eV, has a peak of 14 at 4.9 eV.", "Light of 589 nm lies above the direct gap, so the index there is the real part of a complex one, which we haven't tested and which can change fast with the wavelength. The mean index doesn't rise from 656 nm to 486, where it is 3.43 and 3.40, so it has no Abbe number.", "Sunlight (AM1.5G) offers 52.1 mA/cm² above the band gap of 0.86 eV, of which a film 500 nm thick on a mirror, with no reflection at its front, absorbs 32.9 by direct transitions. With only the radiative loss of a perfect absorber with that gap, a film's efficiency would be 17.1%. With so indirect a gap a real film also absorbs with a phonon's help, as silicon does, and could be far more efficient.", "The remaining notes are on the crystal's structure and ground state.", "The crystal lies 99 meV per atom above another structure of this formula, one from our own calculations in space group P2.", "In r²SCAN, a gap as narrow as this crystal's is often half the real one, or less."]}, "run_times": {"this_property": ["HSE06 single point with band energies (10 atoms, 90 k-points, bands at 3 k-points): 16 s on 16 vCPUs (AMD EPYC).", "r²SCAN single point with independent-particle optics (10 atoms, 144 k-points, 36-point k-mesh for the optics, 95 bands, k·p interpolation between the k-points): 48 s on 4 vCPUs (AMD EPYC).", "r²SCAN single point with independent-particle optics (10 atoms, 144 k-points, 1 k-point for the optics, 25 empty bands): 21 s on 4 vCPUs (AMD EPYC).", "Together these used 8.9 vCPU-minutes."]}}